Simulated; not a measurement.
{"formula": "C8H20Cl3NPd", "space_group": "C2/m", "property": "spin–orbit splittings at the band edges", "method": {"name": "r²SCAN with spin–orbit coupling", "program": "dft", "known_error": "In our tests on 11 semiconductors with no atom heavier than tellurium, r²SCAN's split-off energies were typically 5% under the measured ones (in Carrier and Wei, arXiv:cond-mat/0403409), while its gaps are usually too narrow, and its spin splittings have had only one test against measurement (Sakano et al., arXiv:1205.3005)."}, "notes": ["The bands, and so the gap, were made self-consistent with spin–orbit coupling, with no atom moved.", "The crystal has an inversion, which with time reversal keeps every level twofold, so no band's spins are split.", "Coordinates of k are in the reciprocal axes of the conventional cell."], "caution": "The crystal's structure or ground state is in some doubt; see the notes after the results.", "structure": {"cell": {"a": 14.985, "b": 12.067, "c": 8.554, "beta": 121.55}, "sites": [["N", "4i", 0.247, 0, 0.3004], ["H", "4i", 0.1312, 0, 0.8302], ["H", "4i", 0.1993, 0, 0.6552], ["H", "8j", 0.1148, 0.0731, 0.0774], ["H", "8j", 0.1277, 0.4048, 0.5006], ["H", "8j", 0.1367, 0.0727, 0.3483], ["H", "8j", 0.1367, 0.4119, 0.7135], ["H", "8j", 0.1759, 0.2256, 0.6454], ["H", "8j", 0.1974, 0.4268, 0.3375], ["H", "8j", 0.217, 0.2226, 0.1484], ["H", "8j", 0.2117, 0.2245, 0.3496], ["H", "8j", 0.2532, 0.4264, 0.0199], ["Pd", "4g", 0, 0.3587, 0], ["C", "4i", 0.1626, 0, 0.0988], ["C", "4i", 0.1874, 0, 0.3992], ["C", "4i", 0.2012, 0, 0.9676], ["C", "4i", 0.2532, 0, 0.6059], ["C", "8j", 0.182, 0.3997, 0.6484], ["C", "8j", 0.2369, 0.289, 0.7032], ["Cl", "4i", 0.4781, 0, 0.1626], ["Cl", "8j", 0.0158, 0.2306, 0.8181]], "relaxed_in": "r²SCAN+rVV10", "starting_structure": "a measured one from the Crystallography Open Database"}, "values": {"r²SCAN_gap_without_the_coupling_eV": 1.94, "r²SCAN_gap_with_the_coupling_eV": 1.91, "valence_top_at": "near k = (0, 0.5, 0)", "conduction_bottom_at": "zone-boundary point k = (1, 0, −0.5)", "valence_spin_splitting_meV": 0, "valence_spin_splitting_coefficient_α_eV_Å": 0, "conduction_spin_splitting_meV": 0, "conduction_spin_splitting_coefficient_α_eV_Å": 0}, "ground_state": {"method": "r²SCAN+rVV10", "program": "dft", "energy_above_hull_meV_per_atom": 72, "magnetic_order": "none"}, "notes_on_the_results": {"notes": ["Without the coupling, neither edge is a threefold level that lies clear of the other bands, so no split-off energy is given.", "The remaining notes are on the crystal's structure and ground state.", "Its volume ends 5% smaller than in the measured structure from which it began. The calculation leaves out thermal and zero-point expansion.", "In our tests on crystals of molecules, so narrow a gap in r²SCAN+rVV10 was typically 25 to 40% narrower than HSE06's."]}, "run_times": {"this_property": ["r²SCAN single point, 2 runs (66 atoms): 11 s (18 k-points) and 26 s (75 k-points) on 16 vCPUs (Intel Xeon).", "r²SCAN single point with band energies, 2 runs (66 atoms, 18 k-points): 35 s (bands at 50 k-points) and 45 s (bands at 70 k-points) on 16 vCPUs (Intel Xeon).", "r²SCAN+SOC single point with band energies (66 atoms, 18 k-points, with a search for the band edges over many further k-points): 35 s on 16 vCPUs (Intel Xeon).", "Together these used 41 vCPU-minutes."]}}